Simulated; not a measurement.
{"formula": "Ag2PdP2O7", "space_group": "C2/c", "property": "lattice thermal conductivity", "of": {"temperature_K": 300}, "method": {"name": "the phonons' Boltzmann equation by relaxation times, with three-phonon and isotope scattering, and wave-like tunnelling between branches, on forces from r²SCAN", "program": "The DFT code and phono3py 4.13, with our own scripts for the force constants", "known_error": "In our tests near 300 K, some in PBEsol, crystals that were too anharmonic for this method or had imaginary modes came out at 0.3 to 4 times the measured value."}, "notes": ["Wavevectors q are in the reciprocal axes of the conventional cell.", "The remaining notes are on the crystal's structure and ground state.", "r²SCAN puts Cu's and Ag's filled d levels too high, so such a compound's gap is typically 0.8 to 1.5 eV too narrow, and can close."], "caution": "Some of these results are doubtful; see the notes after them.", "values": {"conductivity_W_per_m_K": null}, "structure": {"cell": {"a": 16.272, "b": 5.554, "c": 8.56, "beta": 120.67}, "sites": [["Ag", "8f", 0.2435, 0.2056, 0.291], ["Pd", "4a", 0, 0, 0], ["P", "8f", 0.1023, 0.3429, 0.849], ["O", "4e", 0, 0.5245, 0.25], ["O", "8f", 0.1061, 0.1908, 0.003], ["O", "8f", 0.1068, 0.1918, 0.7028], ["O", "8f", 0.1792, 0.4692, 0.424]], "relaxed_in": "r²SCAN", "starting_structure": "a measured one from the Crystallography Open Database"}, "ground_state": {"method": "r²SCAN", "program": "dft", "energy_above_hull_meV_per_atom": 0, "magnetic_order": "none"}, "notes_on_the_results": {"notes": ["The conductivity isn't settled, since the fitted force constants give imaginary phonons, among them one of 3i cm⁻¹ at q = (0, 0, 1/6) (in the Brillouin zone of C2/c), with 58% of its kinetic energy on Ag, 18% on O and 15% on Pd, which may be the fit's error or a real instability.", "With the imaginary modes simply left out, phono3py gives 0.81 W/(m K) at 300 K, as a mean over directions, with principal values from 0.62 to 1.0. That is by relaxation times and tunnelling, and without four-phonon scattering. It may be far off, and counts as no value. In our test in DFT, five real crystals with modes of up to 110i cm⁻¹ came out at 0.3 to 1.9 times their measured conductivities.", "In its harmonic spectrum, by frozen waves, a mode at Γ or on the zone's boundary is too soft, beside the calculation's noise, to be sure of its frequency or that it's real."]}, "run_times": {"this_property": ["Drawing of randomly displaced supercells: 3 s on 4 vCPUs (AMD EPYC).", "r²SCAN single point, 74 runs: from 10 s (96 atoms, 3 k-points) to 71 s (120 atoms, 9 k-points) on 16 vCPUs, summing to 35 min.", "r²SCAN DFPT permittivity and Born charges with their ground state (24 atoms, 50 k-points, further k-points of its own for the field's response): 45 s on 16 vCPUs (AMD EPYC).", "phono3py, harmonic phonons, after a fit of force constants to given forces (24 atoms, 270 q-points): 2.7 min on 16 vCPUs (Intel Xeon).", "phono3py, phonon Boltzmann transport by relaxation times with three-phonon scattering, after a fit of force constants to given forces (24 atoms, 270 q-points): 5.8 min on 16 vCPUs (Intel Xeon).", "Together these used 12 vCPU-hours."]}}